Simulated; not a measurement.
{"formula": "Pd2RuTe2", "space_group": "Ibam", "property": "relaxed structure and formation energy", "method": {"name": "r²SCAN", "program": "our DFT code", "known_error": "On compounds other than oxides and halides in our tests, it missed measured formation enthalpies by 0.06 eV per atom and volumes by 1.6% on average. Its competing phases and elements may have used any of our builds. Put on one zero, their energies agreed within 0.13 meV per atom in nine of ten, but about one magnetic run in fifty ended in another state."}, "notes": ["A learned potential took the relaxation's first steps, and DFT finished it. No distortion of lower symmetry was looked for, except any that an order of spins or orbitals brings, so the crystal may be unstable against one.", "The values with spin–orbit coupling rest on a further run, with no atom moved. All the others leave it out. In our tests on six compounds, our DFT code and VASP differed by 0.01 eV per atom on average in the coupling's effect on the formation energy.", "The hull is built from a list of measured and predicted phases of these elements, in the same method. Most of those were relaxed by a learned potential and then loosely by DFT, which in a few left the potential's cell as it was.", "In our tests the cohesive energies of 22 transition metals missed by 0.4 eV per atom on average, and a compound carries its elements' errors in proportion.", "The states at the Fermi level are averaged over about 0.1 eV.", "Our list of phases has no other structure of this formula, so none was compared."], "values": {"formation_energy_eV_per_atom": -0.261, "energy_above_hull_meV_per_atom": 84, "cohesive_energy_eV_per_atom": 4.07, "band_gap_eV": 0.0, "states_at_fermi_level_per_eV_per_atom": 0.47, "unenhanced_sommerfeld_coefficient_mJ_per_K2_per_mol_of_atoms": 1.1, "density_g_per_cm3": 9.69, "volume_Å3_per_atom": 19.5, "magnetic_order": "none", "formation_energy_with_spin_orbit_eV_per_atom": -0.248, "band_gap_with_spin_orbit_eV": 0.0, "states_at_fermi_level_with_spin_orbit_per_eV_per_atom": 0.46, "dimensions_of_bonding": 3, "is_polar": false, "nearest_neighbours_Å": {"Ru–Te": 2.57, "Pd–Te": 2.63}, "neighbours": {"Pd": "5 Te at 2.63 to 2.97 Å, 3 Pd (1 at 2.88 and 2 at 3.25 Å) and 2 Ru at 2.96 Å", "Ru": "4 Te at 2.57 Å, 2 Ru at 2.79 Å and 4 Pd at 2.96 Å [RuTe₄ tetrahedron, angles 102 to 114°]", "Te": "2 Ru at 2.57 Å and 5 Pd at 2.63 to 2.97 Å"}, "lowest_mixture_of_other_formulas": [{"formula": "Pd3Te2", "space_group": "R32", "share_of_atoms": 0.667, "formation_energy_eV_per_atom": -0.398, "structure_is_from": "OQMD"}, {"formula": "RuTe2", "space_group": "Pnnm", "share_of_atoms": 0.2, "formation_energy_eV_per_atom": -0.398, "structure_is_from": "the Materials Project"}, {"formula": "Ru", "share_of_atoms": 0.133}], "energy_above_that_mixture_meV_per_atom": 84}, "structure": {"cell": {"a": 6.346, "b": 11.032, "c": 5.571}, "sites": [["Pd", "8j", 0.1323, 0.394, 0], ["Ru", "4a", 0, 0, 0.25], ["Te", "8j", 0.2239, 0.1471, 0]], "relaxed_in": "r²SCAN", "before_relaxation": {"source": "a calculated one from the Alexandria database", "space_group": "Ibam", "cell": {"a": 6.357, "b": 11.111, "c": 5.596}, "sites": [["Pd", "8j", 0.1333, 0.3945, 0], ["Ru", "4a", 0, 0, 0.25], ["Te", "8j", 0.2231, 0.1489, 0]]}}, "notes_on_the_results": {"notes": ["Through its 5 Te, Pd shares edges with 7 Pd and 2 Ru, and corners with 6 Pd (Pd–Te–Pd 112 to 174°) and 6 Ru. Through its 4 Te, Ru shares edges with 4 Pd and 2 Ru, and corners with 12 Pd.", "The formation energy is relative to fcc Pd (ferromagnetic in r²SCAN, unlike the real metal; the moments lower that metal by about 10 meV per Pd atom), hcp Ru and trigonal Te.", "No lower state came from starting with parallel or opposed spins."]}, "run_times": {"relaxation_and_ground_state": ["The learned potential PET-MAD, first guess at the structure, which DFT may not use (10 atoms): 17 s on 4 vCPUs (Intel Xeon).", "Our DFT code, r²SCAN single point, 8 runs (10 atoms): from 13 s (256 k-points, light settings) to 57 s (200 k-points, spin-polarised, light settings) on 4 vCPUs, summing to 3.5 min.", "Our DFT code, r²SCAN single point, 5 runs: from 8 s (10 atoms, 576 k-points) to 1.7 min (20 atoms, 128 k-points, spin-polarised, light settings) on 16 vCPUs, summing to 2.6 min.", "Our DFT code, r²SCAN relaxation (10 atoms, 240 k-points, 6 steps): 10 s on 16 vCPUs (AMD EPYC).", "Our DFT code, r²SCAN single point with band energies (10 atoms, 240 k-points, bands at 195 k-points): 28 s on 16 vCPUs (Intel Xeon).", "Our DFT code, r²SCAN single point with density of states (10 atoms, 135 k-points, 1,080-point k-mesh for the density of states): 11 s on 16 vCPUs (AMD EPYC).", "Our DFT code, r²SCAN+SOC single point with density of states (10 atoms, 135 k-points, 1,080-point k-mesh for the density of states): 34 s on 16 vCPUs (Intel Xeon).", "Together these used 78 vCPU-minutes."]}}